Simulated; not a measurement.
{"formula": "Co6CuP4", "space_group": "P-6m2", "property": "electric field gradients and quadrupole couplings", "method": {"name": "r²SCAN", "program": "dft", "known_error": "In our tests on 74 crystals, none a known magnet or with a U, 83 quadrupole couplings lay typically 10% from the measured ones, but small ones can be far off, and in four salts with nearly degenerate d orbitals Fe's Mössbauer splittings were mostly 1.6 to 3 times too large."}, "notes": ["The gradients are for atoms at rest. Vzz is the tensor's principal value of largest size. A coupling is the size of eQVzz/h, for the isotope's tabulated quadrupole moment Q (Stone, IAEA, INDC(NDS)-0833, 2021). A site's number counts its element's sites in the structure's order.", "The remaining notes are on the crystal's structure and ground state.", "r²SCAN puts the magnetic metals Cr, Fe and Co too low in energy beside many of their compounds, so one that has been made can seem unstable, most of all where that element is among its competing phases.", "r²SCAN can give a metal moments that are too large, or that the real one lacks, and can choose the wrong order."], "caution": "Some of these results are doubtful; see the notes after them.", "values": {"sites": {"Co1": {"Vzz_1e21_V_per_m2": -2.45, "asymmetry": 0.8, "isotope": "59Co", "quadrupole_coupling_size_MHz": 24.9, "highest_NQR_line_MHz": 4.97}, "Co2": {"Vzz_1e21_V_per_m2": -2.32, "asymmetry": 0.58, "isotope": "59Co", "quadrupole_coupling_size_MHz": 23.5, "highest_NQR_line_MHz": 4.87}, "Cu": {"Vzz_1e21_V_per_m2": 1.34, "asymmetry": 0.0, "Vzz_axis": "along c", "isotope": "63Cu", "quadrupole_coupling_size_MHz": 7.14, "highest_NQR_line_MHz": 3.57}, "P1": {"Vzz_1e21_V_per_m2": -1.02, "asymmetry": 0.01}, "P2": {"Vzz_1e21_V_per_m2": -4.77, "asymmetry": 0.7}}}, "structure": {"cell": {"a": 6.521, "c": 3.248}, "sites": [["Co", "3j", 0.536, 0.464, 0], ["Co", "3k", 0.1961, 0.8039, 0.5], ["Cu", "1a", 0, 0, 0], ["P", "1c", "1/3", "2/3", 0], ["P", "3k", 0.8175, 0.1825, 0.5]], "relaxed_in": "r²SCAN", "starting_structure": "a calculated one, made by putting other elements into a structure from the Materials Project or the Crystallography Open Database and relaxing it with the learned potential PET-OMat"}, "ground_state": {"method": "r²SCAN", "program": "dft", "energy_above_hull_meV_per_atom": 19, "magnetic_order": "antiferromagnetic"}, "notes_on_the_results": {"notes": ["By Löwdin's projections, Cu's d orbitals hold 9.72 electrons, and dxy + dx²−y² − (dxz + dyz)/2 − dz² is +0.04, with z along the axis of Vzz. These counts move charge from anions to cations, so they compare only between sites with like neighbours, and to about 0.03 electron. A positive imbalance makes Vzz more positive, but uneven p orbitals, which aren't counted, often outweigh it.", "At Co1, Co2, P1 and P2, a coarser mesh of k-points may change the gradient by up to a quarter, or by 0.04 × 10²¹ V/m² where it is small.", "The gradients are those of the magnetic state, whose order, uneven filling of the orbitals or slight distortion can give a site a gradient or an asymmetry that the structure's symmetry forbids. Where it makes a site's atoms differ, the largest is given. Vzz runs from −2.45 to −2.33 at Co1. An NQR line leaves out the hyperfine field of that order, which would split it.", "Where the asymmetry is near 1, Vzz's sign and axis say little."]}, "run_times": {"this_property": ["r²SCAN single point with electric field gradients, 2 runs (22 atoms, spin-polarised): 1.9 min (432 k-points) and 2.7 min (784 k-points) on 16 vCPUs (AMD EPYC).", "r²SCAN single point (22 atoms, 512 k-points, spin-polarised): 2.9 min on 16 vCPUs (AMD EPYC).", "Together these used 2.0 vCPU-hours."]}}